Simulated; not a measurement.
{"formula": "MgCd3Te4", "space_group": "Amm2", "property": "infrared spectrum", "method": {"name": "r²SCAN+rVV10, from the harmonic vibrations at Γ and the Born charges, with the response to a field in r²SCAN", "program": "dft", "known_error": "In our tests of r²SCAN on 200 measured infrared and Raman lines of 41 crystals, half of the frequencies were within 1.6% and nine in ten within 7%, soft ones worst, but no intensity was compared with a measurement."}, "notes": ["By symmetry, the optical modes are 2A2, seen in Raman spectra alone; and 7A1 + 5B1 + 7B2, seen in both Raman and infrared spectra.", "The lines are at their harmonic, transverse frequencies. Stability away from Γ wasn't calculated. Only some are described one by one, mostly the strongest. Intensities are areas, averaged over directions and for a mole of the formula as it's written. A relative one has the largest as 100. Brackets give the direction of the field that is absorbed. Only the main shares of the kinetic energy are given. A line with no motion named may still stretch bonds.", "The values leave out spin–orbit coupling.", "The remaining notes are on the crystal's structure and ground state.", "The gap in r²SCAN+rVV10 is typically 20 to 30% too narrow, by our tests.", "With spin–orbit coupling a gap in r²SCAN+rVV10 is usually too narrow, so it needn't be nearer the real one than the gap without."], "caution": "Some of these results are doubtful; see the notes after them.", "structure": {"cell": {"a": 4.599, "b": 9.188, "c": 12.984}, "sites": [["Mg", "2a", 0, 0, 0], ["Cd", "2a", 0, 0, 0.4982], ["Cd", "4e", 0.5, 0.2489, 0.2491], ["Te", "2b", 0.5, 0, 0.1213], ["Te", "2b", 0.5, 0, 0.6239], ["Te", "4d", 0, 0.247, 0.8753]], "relaxed_in": "r²SCAN+rVV10", "starting_structure": "a calculated one, made by putting other elements into a structure from the Materials Project or the Crystallography Open Database and relaxing it with the learned potential PET-OMat"}, "values": {"infrared_active_lines": 19, "strongest_line_cm-1": 141, "its_intensity_km_per_mol": 230, "total_intensity_km_per_mol": 1238, "highest_polar_longitudinal_frequency_cm-1": 267, "lines": [{"frequency_cm-1": 27, "symmetry": "B2 (∥ b)", "relative_intensity": 0, "raman_active": true, "kinetic_energy": "Cd 50%, Te 49%"}, {"frequency_cm-1": 115, "symmetry": "B2 (∥ b)", "relative_intensity": 3, "raman_active": true, "kinetic_energy": "Te 68%, Cd 30%"}, {"frequency_cm-1": 135, "symmetry": "A1 (∥ c)", "relative_intensity": 20, "raman_active": true, "kinetic_energy": "Cd 76%, Te 24%", "motion": "stretches Cd–Te"}, {"frequency_cm-1": 141, "symmetry": "B1 (∥ a)", "relative_intensity": 100, "raman_active": true, "kinetic_energy": "Cd 50%, Te 50%", "motion": "stretches Cd–Te"}, {"frequency_cm-1": 141, "symmetry": "B2 (∥ b)", "relative_intensity": 96, "raman_active": true, "kinetic_energy": "Cd 50%, Te 50%", "motion": "stretches Cd–Te"}, {"frequency_cm-1": 141, "symmetry": "A1 (∥ c)", "relative_intensity": 79, "raman_active": true, "kinetic_energy": "Cd 50%, Te 50%", "motion": "stretches Cd–Te"}, {"frequency_cm-1": 244, "symmetry": "B1 (∥ a)", "relative_intensity": 74, "raman_active": true, "kinetic_energy": "Mg 84%, Te 16%", "motion": "stretches Mg–Te"}, {"frequency_cm-1": 250, "symmetry": "B2 (∥ b)", "relative_intensity": 82, "raman_active": true, "kinetic_energy": "Mg 89%", "motion": "stretches Mg–Te"}, {"frequency_cm-1": 255, "symmetry": "A1 (∥ c)", "relative_intensity": 83, "raman_active": true, "kinetic_energy": "Mg 91%", "motion": "stretches Mg–Te"}], "all_absorbing_lines_cm-1": [27, 29, 30, 38, 41, 109, 115, 128, 135, 141, 141, 141, 144, 145, 147, 148, 244, 250, 255], "their_relative_intensities": [0, 0, 0, 0, 1, 0, 3, 0, 20, 100, 96, 79, 0, 0, 0, 0, 74, 82, 83]}, "ground_state": {"method": "r²SCAN+rVV10", "program": "dft", "energy_above_hull_meV_per_atom": 2, "magnetic_order": "none"}, "notes_on_the_results": {"notes": ["The second strongest line, at 141 cm⁻¹, is 96% as strong as the strongest, so a small error could make them change places.", "The Born charges, as means over directions and each element's atoms, are 1.93 for Mg, 2.19 for Cd and −2.12 for Te."]}, "run_times": {"this_property": ["r²SCAN+rVV10 finite-difference Γ-point phonons with their ground state (8 atoms, 54 k-points): 4.1 min on 16 vCPUs (AMD EPYC).", "r²SCAN DFPT permittivity and Born charges with their ground state (8 atoms, 54 k-points, 360-point k-mesh for the field's response in a reduced basis): 2.7 min on 16 vCPUs (AMD EPYC).", "Together these used 1.8 vCPU-hours."]}}